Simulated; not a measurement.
{"formula": "SrMgPd", "space_group": "P-62m", "property": "relaxed structure and formation energy", "method": {"name": "r²SCAN", "program": "dft", "known_error": "On alloys and other crystals with few anions or none in our tests, it missed measured formation enthalpies by 0.05 eV per atom and volumes by 1.5% on average. Its competing phases and elements may have used any of our builds. Put on one zero, their energies agreed within 0.13 meV per atom in nine of ten, but about one magnetic run in fifty ended in another state."}, "notes": ["A learned potential took the relaxation's first steps, and DFT finished it. No distortion of lower symmetry was looked for, except any that an order of spins or orbitals brings, so the crystal may be unstable against one.", "The hull is built from a list of measured and predicted phases of these elements, in the same method. Most of those were relaxed by a learned potential and then loosely by DFT, which in a few left the potential's cell as it was.", "In our tests the cohesive energies of 22 transition metals missed by 0.4 eV per atom on average, and a compound carries its elements' errors in proportion.", "The states at the Fermi level are averaged over about 0.1 eV.", "A label such as Pd1 counts that element's sites, in the structure's order.", "The formation energy is relative to fcc Sr (ferromagnetic in r²SCAN, unlike the real metal; the moments lower that metal by about 8 meV per Sr atom), hcp Mg and fcc Pd (ferromagnetic in r²SCAN, unlike the real metal; the moments lower that metal by about 10 meV per Pd atom)."], "values": {"formation_energy_eV_per_atom": -0.518, "energy_above_hull_meV_per_atom": 19, "cohesive_energy_eV_per_atom": 3.05, "band_gap_eV": 0.0, "states_at_fermi_level_per_eV_per_atom": 0.36, "unenhanced_sommerfeld_coefficient_mJ_per_K2_per_mol_of_atoms": 0.86, "density_g_per_cm3": 4.85, "volume_Å3_per_atom": 24.94, "magnetic_order": "none", "dimensions_of_bonding": 3, "is_polar": false, "nearest_neighbours_Å": {"Mg–Pd": 2.84, "Sr–Pd": 3.18}, "neighbours": {"Sr": "5 Pd (4 at 3.18 and 1 at 3.21 Å) and 6 Mg (2 at 3.46 and 4 at 3.54 Å)", "Mg": "4 Pd (2 at 2.84 and 2 at 3.02 Å), 2 Mg at 3.14 Å and 6 Sr (2 at 3.46 and 4 at 3.54 Å)", "Pd1": "6 Mg at 2.84 Å and 3 Sr at 3.21 Å", "Pd2": "3 Mg at 3.02 Å and 6 Sr at 3.18 Å"}, "lowest_mixture_of_other_formulas": [{"formula": "Sr2MgPd2", "space_group": "Immm", "share_of_atoms": 0.556, "formation_energy_eV_per_atom": -0.57, "structure_is_by_analogy": true}, {"formula": "SrMg2Pd", "space_group": "Cmcm", "share_of_atoms": 0.444, "formation_energy_eV_per_atom": -0.445, "structure_is_from": "the Materials Project"}], "energy_above_that_mixture_meV_per_atom": -4}, "structure": {"cell": {"a": 7.702, "c": 4.369}, "sites": [["Sr", "3f", 0.4166, 0, 0], ["Mg", "3g", 0.7644, 0, 0.5], ["Pd", "1a", 0, 0, 0], ["Pd", "2d", "1/3", "2/3", 0.5]], "relaxed_in": "r²SCAN", "before_relaxation": {"source": "a calculated one from the Open Quantum Materials Database", "space_group": "P-62m", "cell": {"a": 7.621, "c": 4.434}, "sites": [["Sr", "3f", 0.4171, 0, 0], ["Mg", "3g", 0.7624, 0, 0.5], ["Pd", "1a", 0, 0, 0], ["Pd", "2d", "1/3", "2/3", 0.5]]}}, "notes_on_the_results": {"notes": ["The crystal lies 19 meV per atom above another structure of this formula, one built by analogy with a form of SrMgPt, in space group Pnma. That structure has a formation energy of −0.537 eV per atom and 24.9 Å³ per atom, and is listed with 12 atoms in its primitive cell. On its own mesh of k-points, that structure's gap is zero in r²SCAN.", "No lower state came from starting with parallel spins."]}, "run_times": {"relaxation_and_ground_state": ["The learned potential PET-MAD, first guess at the structure, which DFT may not use (9 atoms): 17 s on 4 vCPUs (AMD EPYC).", "r²SCAN single point, 5 runs (9 atoms): from 6 s (200 k-points, light settings) to 26 s (539 k-points) on 4 vCPUs, summing to 81 s.", "r²SCAN relaxation (9 atoms, 225 k-points, 4 steps): 10 s on 4 vCPUs (AMD EPYC).", "r²SCAN relaxation (9 atoms, 539 k-points, 4 steps): 9 s on 16 vCPUs (AMD EPYC).", "r²SCAN single point with band energies (9 atoms, 225 k-points, bands at 116 k-points): 12 s on 16 vCPUs (AMD EPYC).", "Together these used 13 vCPU-minutes."]}}